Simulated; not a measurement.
{"formula": "Ca4PtAg3", "space_group": "P4/mmm", "property": "optical response and colour of a metal", "method": {"name": "r²SCAN", "program": "dft", "known_error": "In our tests on 21 metals, its reflectance near 633 nm missed the measured one by 4 percentage points in the median, but by 19 to 28 in copper, TiN and AuAl₂, and in an earlier test by 38 in VN."}, "notes": ["The spectrum is that of independent particles, without local fields or spin–orbit coupling. The free electrons' damping isn't calculated, but taken as 0.1 eV. The transitions between bands are smeared by 0.1 eV, and their lifetimes, which would smooth peaks and dips, are left out.", "A reflectance is a flat surface's at normal incidence, and the colour is that of its mirror reflection in daylight. They and ε are means over polarisations. The film is free-standing and has that mean ε, and the sunlight is AM1.5G. The sphere is far smaller than the wavelength, and a value for a range is a mean over photon energy.", "r²SCAN puts the filled d bands of Ag too high, so any transitions from them begin too low, in a true metal by some tenths of an eV.", "The lowest plasmon is taken as the first energy at which ε₁ rises through zero with an ε₂ under 2, or under 5 if that zero is sharp. The strongest peak of energy loss can lie far higher. Over 8 eV ε₁ often grazes zero, so the plasmon can be many eV wide, and another zero could have counted. Its energy hasn't been tested against measurement."], "caution": "The crystal's structure or ground state is in some doubt; see the notes after the results.", "structure": {"cell": {"a": 3.618, "c": 14.575}, "sites": [["Ca", "2g", 0, 0, 0.1117], ["Ca", "2g", 0, 0, 0.3713], ["Pt", "1c", 0.5, 0.5, 0], ["Ag", "1d", 0.5, 0.5, 0.5], ["Ag", "2h", 0.5, 0.5, 0.2423]], "relaxed_in": "r²SCAN", "starting_structure": "a calculated one from the Alexandria database"}, "values": {"unscreened_plasma_energy_of_free_electrons_eV": 5.58, "least_unscreened_plasma_energy_over_polarisations_eV": 5.52, "polarisation_of_plasmon_and_onset": "none, as they are those of the mean ε", "lowest_plasmon_eV": 10.5, "interband_onset_eV": null, "reflectance_percent": {"450 nm": 52, "550 nm": 70, "633 nm": 72, "650 nm": 72}, "permittivity_at_633_nm": {"ε1": -12, "ε2": 9.9}, "interband_ε2": {"0.5 eV": 14, "0.75 eV": 6.2, "1 eV": 7.1, "1.25 eV": 14, "1.5 eV": 18, "2 eV": 8.7, "3 eV": 4.1, "5 eV": 3.5}, "plasmonic_quality_−ε1/ε2_at_633_nm": 1.2, "colour_CIELAB": {"L*": 87, "a*": -3, "b*": 15, "C*": 15}, "sunlight_absorbed_by_an_opaque_piece_percent": 31, "daylight_through_a_10_nm_film_percent": 47, "width_of_hyperbolic_range_eV": 0.0, "absorption_of_a_small_sphere_in_water_um2_per_um3": {"400 to 700 nm": 42, "700 to 1350 nm": 6.6}, "mean_interband_ε2_from_800_to_2500_nm": 11}, "ground_state": {"method": "r²SCAN", "program": "dft", "energy_above_hull_meV_per_atom": 35, "magnetic_order": "none"}, "notes_on_the_results": {"notes": ["The free electrons' plasma energy is 5.58 eV (5.5 across c and 5.7 along c). The mean ε₁ first rises through zero at 4.10 eV, but with an ε₂ of 3.0 that is too damped to count as a plasmon. With such a loss a zero counts only if its width is under a fifth of its energy, and this one's width is 1.86 eV. The lowest zero that is sharp, or has little loss, is the plasmon at 10.50 eV. By axis, the lowest plasmons are: none under 8 eV (a zero at 4.14 eV is too damped) across c and 7.11 eV (a zero at 4.05 eV is too damped) along c.", "Up to 8 eV, the mean ε₂ of the transitions between bands has local peaks of 19 at 1.4 eV and 4.4 at 6.1 eV. It is already over 1 at 0.3 eV, the lowest energy that is looked at, so no onset is given. A clear window, in which it stays under 1 just above the plasmon, is looked for only where the plasmon lies under 5 eV.", "At 633 nm, depending on the polarisation, it reflects 73% across c and 71% along c, a contrast of 2 points.", "Between 0.5 and 5 eV, a small sphere of it in water absorbs with its most prominent peak at 3.67 eV, where its cross-section for each volume is 82 μm² per μm³ and ε is −1.4 + 3.4i. The sphere's plasmon needs ε₁ near −3.5 and a small ε₂.", "From 7.38 eV to 7.87 eV, ε₁ is negative for one polarisation and positive for another, and that is the widest of several such stretches. But to count as hyperbolic it has to be larger in size than ε₂ in both, and no such range is 0.05 eV wide. Within that stretch it comes nearest at 7.47 eV, where ε is −0.35 + 3.2i across c and 0.34 + 3.0i along c.", "The remaining notes are on the crystal's structure and ground state.", "Another structure of this formula, one built by analogy with a form of Pr₄PtAg₃, in space group Pm, lies 35 meV per atom below the crystal."]}, "run_times": {"this_property": ["r²SCAN single point with independent-particle optics (8 atoms, 288 k-points, 139 bands, k·p interpolation between the k-points): 60 s on 4 vCPUs (AMD EPYC)."]}}